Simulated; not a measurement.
{"layers_of": "NO", "formula": "NO", "series": "Only the coverage changes.", "face": "ZrSi₂(021)", "about": "Part of a network of reactions for the thermal atomic layer deposition of ZrSi2 on itself. The slab was cut from the crystal at rev-vdW-DF2's lattice (a = 3.698, b = 14.789, c = 3.674 Å), and is 8.9 Å thick, with its lowest 56% of atoms held and Si outermost. In rev-vdW-DF2 it had the lowest surface energy, by only 2.8%, of 36 endings of 9 low-index faces that aren't polar, each in its smallest cell, at chemical potentials midway between those of the film's equilibria with its two neighbouring solids. In rev-vdW-DF2's tests of this slab with Cl, CO and an adatom, a finer k-mesh than the energies' moved an energy of adsorption by up to 0.02 eV (1.3%), a wider cell (where the site was the same) by 0.03 eV (2.3%), and more held layers by 0.10 eV (7.1%), where the percentages are of those energies' mean size. By rev-vdW-DF2's static energies this ending would take up more Si even at the film's Si-poor limit, so a lone fragment here binds to a face that would probably be partly covered.", "method": "Plane-wave PAW DFT in our DFT code. rev-vdW-DF2 made the structures and vibrations, from starts that learned potentials proposed, and r²SCAN+rVV10, optB88-vdW and RPBE are single points on those structures. optB88-vdW is close kin to rev-vdW-DF2, so their agreement shows little. RPBE has no dispersion, so it binds large fragments too weakly, to the slab and to each other. A star marks what is adsorbed. Energies are electronic, with no zero-point energy unless they say so. PET-MAD ran with D3 dispersion. The slab is Zr18Si36, with its lowest 30 atoms held, in a cell of 0.92 nm² by 25 Å, with a dipole correction. Its k-mesh is 2×2 shifted for structures and 3×3 for energies, which are extrapolated from a Gaussian smearing of 0.2 eV. Each energy had a search for lower electronic states. rev-vdW-DF2's also tested for a magnet, and the other methods have spin only where it found one. Each layer is the lowest that was found with every copy whole and touching the slab, and with no atom of the slab over about 1.8 Å from its site. It has to repeat with the cell, so an order that doesn't fit is missed. Copies may not come within bonding distance, of about 1.25 single bonds, except by metal, Si or B atoms, or as bare P. Nothing here tests a layer against breaking up, or against a compound of the film.", "known_errors": ["Against 9 binding energies of H, O and small molecules on Ru, Rh and Ir, derived from measurements, the mean absolute error was 0.33 eV (29% of the mean size) in rev-vdW-DF2, 0.49 (43%) in r²SCAN+rVV10, 0.33 (29%) in optB88-vdW and 0.29 (25%) in RPBE. In rev-vdW-DF2, all of them were too strong. RPBE's error is mostly that of NH₃ and two alkanes, which it binds too weakly or not at all. In rev-vdW-DF2, 7 differences between them of over 0.2 eV (0.61 on average) were 25% off, and 100% had the right sign. So rev-vdW-DF2 missed our pass mark (0.2 eV and 25%, with differences under 50% off and 85% right in sign). Trends between faces are barely tested. No measured case had a halogen, a precursor or a large ligand, or was on Mo or a compound.", "Against the 7 densest layers seen in vacuum on Ru and Rh, the mean absolute error was 0.10 of a layer (17% of the mean size) in rev-vdW-DF2, 0.14 (23%) in r²SCAN+rVV10, 0.10 (17%) in optB88-vdW and 0.08 (14%) in RPBE. Ours end where one more molecule binds by under 30 kT, partly at assumed temperatures, and Cl's and Br's were 56% and 31% too dense in rev-vdW-DF2, though slow sticking may limit the measured ones. Against 2 measured falls of binding with coverage on Ru, the mean absolute error was 0.18 eV (41% of the mean size) in rev-vdW-DF2, 0.15 (34%) in r²SCAN+rVV10, 0.18 (40%) in optB88-vdW and 0.07 (16%) in RPBE. So rev-vdW-DF2 met our pass mark (20% in the layers, and 0.2 eV and 50% in the falls). No measured case was of a large ligand, or on Mo or a compound.", "For 42 random fragments and faces, a search twice as long from another seed differed by 0.010 eV a copy on average over 216 counts (4% of their mean change with coverage), and 0.24 at worst, where no atom of the slab had moved by over 0.8 Å. Where one had, it was 0.037 eV a copy on average over 69 counts (11% of their mean change with coverage), and 0.23 at worst.", "In 54 random cases with no spin in the narrower cells, VASP's r²SCAN+rVV10 gave the changes in a copy's mean energy with coverage within 0.011 eV of this program's on average (2.4% of their mean size), and 0.05 eV at worst."], "search": "At each count the learned potential PET-MAD began 80 to 112 relaxations, of ordered and random arrangements and of changes to the lowest. Another learned potential also ranked the lowest, with short anneals. DFT relaxed up to 7 of each count, and a lower one may exist.", "reaction": "NO(g) → NO*", "how_to_read": "A further copy's energy is the mean for those added since the row before. Structures have z from the clean slab's highest atom. Only the last listed copy vibrates, with everything else still, and it needn't be a typical one.", "clean_face_in_rev-vdW-DF2": {"sides_Å": [[9.95, 0.0], [-3.76, 9.21]], "repeats_of_its_smallest_cell": 3, "work_function_eV": 4.95, "highest_atoms_Å": "Si 7.22 1.83 -2.34; Si -0.66 4.90 -2.34; Si 1.40 7.97 -2.34; Si 4.32 6.01 -1.93; Si -3.57 9.08 -1.93; Si 2.26 2.94 -1.93; Zr 6.62 4.46 -1.29; Zr -1.27 7.53 -1.29; Zr 4.56 1.40 -1.29; Zr -0.40 2.49 -1.06; Zr 1.67 5.56 -1.06; Zr 3.73 8.63 -1.06; Si 3.88 4.08 -0.41; Si 5.93 7.15 -0.41; Si 1.81 1.01 -0.41; Si 7.02 1.96 0.00; Si -0.86 5.03 0.00; Si 1.20 8.10 0.00"}, "layers": [{"copies": 1, "per_nm²": 1.1, "each_further_copy_eV": {"rev-vdW-DF2": -2.88, "r²SCAN+rVV10": -2.88, "optB88-vdW": -2.97, "RPBE": -1.94, "range": "1.03 eV, 39% of their mean size (0.09 eV without RPBE)", "signs": "agree"}, "in_rev-vdW-DF2": {"copies_by_their_bonds": {"N to 1 Si and 2 Zr; O to 1 Si and 1 Zr": 1}, "bonds_to_the_slab_Å": {"N–Si": "1.82", "N–Zr": "2.26 to 2.32", "O–Si": "1.78", "O–Zr": "2.29"}, "mean_bader_charge_e": -2.16, "work_function_eV": 4.81, "largest_move_of_a_slab_atom_Å": 1.09, "the_last_copy's_wavenumbers_cm-1": "233 278 347 452 504 633", "structure_Å": "N 4.88 3.35 -0.14; O 6.20 3.29 0.68"}}, {"copies": 2, "per_nm²": 2.2, "mean_of_all_copies_eV": {"rev-vdW-DF2": -2.83, "r²SCAN+rVV10": -2.79, "optB88-vdW": -2.92, "RPBE": -1.88}, "in_rev-vdW-DF2": {"copies_by_their_bonds": {"N to 1 Si and 2 Zr; O to 1 Si and 1 Zr": 2}, "bonds_to_the_slab_Å": {"N–Si": "1.83", "N–Zr": "2.26 to 2.31", "O–Si": "1.77", "O–Zr": "2.30"}, "to_the_nearest_other_copy_Å": "3.66", "mean_bader_charge_e": -2.17, "work_function_eV": 4.81, "largest_move_of_a_slab_atom_Å": 1.15, "the_last_copy's_wavenumbers_cm-1": "232 269 345 455 501 621", "structure_Å": "N -0.90 9.54 -0.14; O -0.36 8.35 0.70; N 4.90 3.37 -0.14; O 6.21 3.31 0.70"}}, {"copies": 3, "per_nm²": 3.3, "mean_of_all_copies_eV": {"rev-vdW-DF2": -2.61, "r²SCAN+rVV10": -2.58, "optB88-vdW": -2.68, "RPBE": -1.58}, "in_rev-vdW-DF2": {"copies_by_their_bonds": {"N to 1 Si and 2 Zr; O to 1 Si and 1 Zr": 3}, "bonds_to_the_slab_Å": {"N–Si": "1.75", "N–Zr": "2.18 to 2.30", "O–Si": "1.79", "O–Zr": "2.31"}, "to_the_nearest_other_copy_Å": "3.19", "mean_bader_charge_e": -2.23, "work_function_eV": 4.75, "largest_move_of_a_slab_atom_Å": 0.4, "the_last_copy's_wavenumbers_cm-1": "237 266 305 409 559 678", "structure_Å": "N 5.00 3.15 -0.17; O 6.24 3.27 0.72; N -2.88 6.22 -0.17; O -1.65 6.34 0.72; N 2.94 0.08 -0.17; O 4.18 0.20 0.72"}}, {"copies": 4, "per_nm²": 4.4, "mean_of_all_copies_eV": {"rev-vdW-DF2": -2.52, "r²SCAN+rVV10": -2.44, "optB88-vdW": -2.58, "RPBE": -1.63}, "in_rev-vdW-DF2": {"copies_by_their_bonds": {"N to 1 Si and 2 Zr; O to 1 Zr": 2, "N to 2 Si and 1 Zr; O to 1 Si and 1 Zr": 1, "N to 1 Si and 2 Zr; O to 1 Si and 1 Zr": 1}, "bonds_to_the_slab_Å": {"N–Si": "1.79 to 1.97", "N–Zr": "2.19 to 2.33", "O–Si": "1.79 to 2.02", "O–Zr": "2.06 to 2.27"}, "to_the_nearest_other_copy_Å": "2.87 to 4.19", "mean_bader_charge_e": -1.93, "work_function_eV": 5.3, "largest_move_of_a_slab_atom_Å": 1.1, "the_last_copy_is_bonded": "N to 1 Si and 2 Zr; O to 1 Zr", "the_last_copy's_wavenumbers_cm-1": "182 318 362 435 528 883", "structure_Å": "N 4.92 0.95 0.71; O 3.70 1.74 0.64; N 2.31 7.54 0.38; O 2.31 6.33 1.07; N 7.01 6.46 -0.10; O 7.56 5.28 0.70; N 7.90 0.96 0.46; O 9.03 1.39 1.20"}}, {"copies": 6, "per_nm²": 6.6, "mean_of_all_copies_eV": {"rev-vdW-DF2": -2.42, "r²SCAN+rVV10": -2.43, "optB88-vdW": -2.48, "RPBE": -1.51}, "in_rev-vdW-DF2": {"copies_by_their_bonds": {"N to 1 Si and 1 Zr; O to 1 Si": 2, "N to 1 Si and 2 Zr; O to 1 Si and 1 Zr": 2, "N to 2 Si and 1 Zr; O to 1 Si and 1 Zr": 1, "N to 1 Si and 2 Zr; O to 1 Zr": 1}, "bonds_to_the_slab_Å": {"N–Si": "1.74 to 1.82", "N–Zr": "2.06 to 2.38", "O–Si": "1.67 to 1.85", "O–Zr": "2.01 to 2.40"}, "to_the_nearest_other_copy_Å": "2.59 to 2.71", "mean_bader_charge_e": -2.05, "work_function_eV": 5.47, "largest_move_of_a_slab_atom_Å": 1.18, "the_last_copy_is_bonded": "N to 1 Si and 2 Zr; O to 1 Si and 1 Zr", "the_last_copy's_wavenumbers_cm-1": "248 286 371 518 632 704", "structure_Å": "N 4.73 0.88 0.73; O 3.43 1.49 0.66; N 7.42 1.11 0.66; O 8.34 1.48 1.70; N 5.07 4.58 0.63; O 5.71 3.48 1.39; N 7.12 6.55 -0.15; O 7.50 5.47 0.87; N -2.98 10.18 0.74; O -3.16 8.87 1.30; N 0.01 6.26 0.06; O -0.15 7.58 0.79"}}, {"copies": 7, "per_nm²": 7.6, "mean_of_all_copies_eV": {"rev-vdW-DF2": -2.54, "r²SCAN+rVV10": -2.57, "optB88-vdW": -2.62, "RPBE": -1.63}, "in_rev-vdW-DF2": {"copies_by_their_bonds": {"N to 1 Si and 1 Zr; O to 1 Si": 2, "N to 1 Si and 2 Zr; O to 1 Si and 1 Zr": 2, "N to 2 Si and 1 Zr; O to 1 Si and 1 Zr": 1, "N to 2 Si and 1 Zr; O to 1 Si": 1, "N to 1 Si and 2 Zr; O to 1 Zr": 1}, "bonds_to_the_slab_Å": {"N–Si": "1.74 to 1.91", "N–Zr": "2.07 to 2.45", "O–Si": "1.67 to 1.83", "O–Zr": "2.00 to 2.38"}, "to_the_nearest_other_copy_Å": "2.51 to 2.69", "mean_bader_charge_e": -2.11, "work_function_eV": 5.62, "largest_move_of_a_slab_atom_Å": 1.49, "the_last_copy_is_bonded": "N to 1 Si and 2 Zr; O to 1 Si and 1 Zr", "the_last_copy's_wavenumbers_cm-1": "256 308 405 520 621 721", "structure_Å": "N 1.50 2.70 -0.31; O 2.23 3.85 0.37; N 4.68 0.83 0.86; O 3.41 1.18 1.46; N 7.35 1.10 0.70; O 8.19 1.28 1.85; N 5.08 4.57 0.48; O 5.76 3.51 1.33; N 7.12 6.55 -0.18; O 7.49 5.46 0.80; N -3.00 9.93 1.04; O -3.23 8.60 1.47; N -0.02 6.25 0.00; O -0.12 7.54 0.79"}}, {"copies": 8, "per_nm²": 8.7, "mean_of_all_copies_eV": {"rev-vdW-DF2": -2.52, "r²SCAN+rVV10": -2.55, "optB88-vdW": -2.58, "RPBE": -1.58}, "in_rev-vdW-DF2": {"copies_by_their_bonds": {"N to 1 Si and 2 Zr; O to 1 Zr": 2, "N to 1 Si and 2 Zr; O to 1 Si and 1 Zr": 1, "N to 2 Si and 1 Zr; O to 1 Si and 1 Zr": 1, "N to 1 Si and 1 Zr; O to 1 Si and 1 Zr": 1, "N to 1 Si and 1 Zr; O to 1 Si": 1, "N to 2 Si and 1 Zr; O to 1 Si": 1, "N to 2 Si and 2 Zr; O to 1 Si": 1}, "bonds_to_the_slab_Å": {"N–Si": "1.71 to 2.22", "N–Zr": "2.17 to 2.54", "O–Si": "1.67 to 1.83", "O–Zr": "2.06 to 2.59"}, "to_the_nearest_other_copy_Å": "2.54 to 2.83", "mean_bader_charge_e": -2.07, "work_function_eV": 5.84, "largest_move_of_a_slab_atom_Å": 0.97, "the_last_copy_is_bonded": "N to 2 Si and 2 Zr; O to 1 Si", "the_last_copy's_wavenumbers_cm-1": "236 275 463 513 676 702", "structure_Å": "N 7.01 6.53 -0.31; O 7.46 5.56 0.78; N 1.54 2.72 -0.27; O 2.27 3.89 0.36; N 7.80 1.26 0.40; O 8.94 1.64 1.16; N 2.47 7.61 0.34; O 2.69 6.41 1.04; N 5.16 4.51 0.56; O 6.05 3.49 1.18; N -2.10 9.01 0.21; O -3.09 8.71 1.17; N 4.89 0.92 0.97; O 3.61 1.51 1.50; N -0.08 6.49 0.23; O 0.02 7.46 1.45"}}, {"copies": 9, "per_nm²": 9.8, "mean_of_all_copies_eV": {"rev-vdW-DF2": -2.42, "r²SCAN+rVV10": -2.46, "optB88-vdW": -2.48, "RPBE": -1.48}, "in_rev-vdW-DF2": {"copies_by_their_bonds": {"N to 1 Si and 2 Zr; O to 1 Si and 1 Zr": 4, "N to 1 Si and 1 Zr; O to 1 Si": 2, "N to 2 Si and 1 Zr; O to 1 Si": 1, "N to 1 Si and 1 Zr": 1, "N to 2 Si and 2 Zr; O to 1 Si": 1}, "bonds_to_the_slab_Å": {"N–Si": "1.71 to 2.27", "N–Zr": "2.17 to 2.57", "O–Si": "1.66 to 1.97", "O–Zr": "2.18 to 2.27"}, "to_the_nearest_other_copy_Å": "2.35 to 2.75", "mean_bader_charge_e": -1.98, "work_function_eV": 5.64, "largest_move_of_a_slab_atom_Å": 1.57, "the_last_copy_is_bonded": "N to 1 Si and 1 Zr; O to 1 Si", "the_last_copy's_wavenumbers_cm-1": "258 267 404 529 640 890", "structure_Å": "N 7.91 0.94 0.20; O 9.17 0.64 0.89; N 5.25 1.09 0.99; O 4.00 1.64 1.64; N -2.16 9.96 -0.12; O -2.38 8.79 0.79; N 4.79 3.51 -0.25; O 5.86 3.58 0.76; N 4.49 7.47 0.71; O 4.50 6.10 1.12; N 1.65 7.15 0.77; O 1.92 6.96 1.96; N -1.60 3.61 0.32; O -2.02 3.04 1.73; N -2.99 6.52 -0.15; O -1.72 6.42 0.71; N 2.32 4.48 0.71; O 1.84 3.13 0.92"}}, {"copies": 10, "per_nm²": 10.9, "mean_of_all_copies_eV": {"rev-vdW-DF2": -2.32, "r²SCAN+rVV10": -2.36, "optB88-vdW": -2.39, "RPBE": -1.41}, "in_rev-vdW-DF2": {"copies_by_their_bonds": {"N to 1 Si and 2 Zr; O to 1 Si and 1 Zr": 4, "N to 1 Si and 1 Zr; O to 1 Si and 1 Zr": 1, "N to 1 Si and 1 Zr; O to 1 Si": 1, "N to 2 Si and 1 Zr; O to 1 Si": 1, "N to 2 Si and 2 Zr; O to 1 Si": 1, "N to 1 Si and 2 Zr; O to 1 Si": 1, "N to 1 Si": 1}, "bonds_to_the_slab_Å": {"N–Si": "1.71 to 2.27", "N–Zr": "2.17 to 2.54", "O–Si": "1.66 to 1.99", "O–Zr": "2.17 to 2.72"}, "to_the_nearest_other_copy_Å": "2.32 to 2.64", "mean_bader_charge_e": -1.91, "work_function_eV": 5.45, "largest_move_of_a_slab_atom_Å": 1.61, "the_last_copy_is_bonded": "N to 1 Si", "the_last_copy's_wavenumbers_cm-1": "85 115 193 320 438 1678", "structure_Å": "N -2.94 6.51 -0.13; O -1.73 6.42 0.81; N 2.21 4.55 0.81; O 1.81 3.14 0.91; N 1.69 0.74 -0.13; O 1.40 -0.38 0.82; N 7.97 0.98 0.07; O 9.21 0.69 0.79; N 4.57 7.50 0.77; O 4.51 6.13 1.16; N 5.29 1.10 0.83; O 4.03 1.63 1.59; N 4.75 3.57 -0.23; O 5.85 3.60 0.76; N 8.44 3.64 0.35; O 7.94 3.02 1.67; N 2.01 7.36 0.18; O 1.78 7.59 1.74; N 0.40 4.95 2.21; O 0.35 5.76 3.05"}}], "denser_layers": "With 11 copies DFT's relaxations left no such layer: a copy broke up (3 starts); two copies came within bonding distance (3 starts). So the last row is where the search ended, and a real layer may saturate before or after it.", "unevenness": "In rev-vdW-DF2 these counts lie above patches of a thinner and a denser layer: 3 (0.24 eV a cell), 4 (0.42 eV a cell), 6 (0.89 eV a cell). Either the copies gather into islands, or the denser layer rebuilds the face, or the cell or the search missed a lower arrangement.", "lower_structures": ["In rev-vdW-DF2, with 2 in the cell, a start in which a copy broke up ended 2.50 eV a cell lower, so that layer is at best metastable.", "In rev-vdW-DF2, with 4 in the cell, a start in which a copy broke up ended 8.63 eV a cell lower, so that layer is at best metastable.", "In rev-vdW-DF2, with 6 in the cell, a start in which a copy broke up ended 9.29 eV a cell lower, so that layer is at best metastable.", "In rev-vdW-DF2, with 7 in the cell, a start in which a copy broke up ended 12.38 eV a cell lower, so that layer is at best metastable.", "In rev-vdW-DF2, with 10 in the cell, a start in which a copy broke up ended 9.02 eV a cell lower, so that layer is at best metastable."], "doubts": ["Some of these results are doubtful; see the notes after them."], "notes_on_the_results": {"doubts": ["With 1, 2, 4, 6, 7, 8, 9, 10 in the cell, atoms of the slab move by up to 1.6 Å, which the listed structures don't show. So those energies include a lifting of atoms or a rebuilding of the face, which wasn't searched for itself. They can lie several eV a cell above the lowest, so no further copy's energy is listed between such a row and the next."]}, "run_times": ["a search for a fragment's layers with the learned potential PET-MAD (80 atoms): 6,264 s on 16 vCPUs (Intel Xeon).", "anneals by molecular dynamics, and relaxations with a learned potential, and not DFT, 10 runs (56 to 76 atoms): 105 to 140 s each on one shared H100.", "relaxations with a learned potential, and not DFT, 10 runs (56 to 76 atoms): 1 to 3 s each on one shared H100.", "rev-vdW-DF2 relaxation of a slab in our DFT code, 50 runs (54 to 76 atoms): 18 to 410 s each on 16 vCPUs (AMD EPYC, Intel Xeon).", "rev-vdW-DF2 single point on a slab in our DFT code, with a search for lower electronic states, 11 runs (54 to 74 atoms): 11 to 430 s each on 16 vCPUs (AMD EPYC, Intel Xeon).", "r²SCAN+rVV10 single point on a slab in our DFT code, with a search for lower electronic states, 10 runs (54 to 74 atoms): 48 to 289 s each on 16 vCPUs (AMD EPYC, Intel Xeon).", "optB88-vdW single point on a slab in our DFT code, with a search for lower electronic states, 10 runs (54 to 74 atoms): 25 to 89 s each on 16 vCPUs (AMD EPYC, Intel Xeon).", "RPBE single point on a slab in our DFT code, with a search for lower electronic states, 10 runs (54 to 74 atoms): 16 to 76 s each on 16 vCPUs (AMD EPYC, Intel Xeon).", "rev-vdW-DF2 force constants of an adsorbate by finite differences in our DFT code, 9 runs (56 to 74 atoms): 83 to 296 s each on 16 vCPUs (AMD EPYC, Intel Xeon)."]}